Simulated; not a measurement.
{"material": "amorphous Ge₂₂Te₇₈", "nominal_atomic_percent": {"Ge": 22.0, "Te": 78.0}, "how_its_cells_were_made": "A learned potential (a NEP) cooled 6 melts of about 100 atoms (starting temperature 1200 K) at 0.7 K/ps, under 0.3 GPa, and another, PET-MAD, annealed them. VASP, in r²SCAN+rVV10 without spin, then relaxed each glass's atoms and volume at 0 K. The melts were cooled under a load, which was chosen to bring six trial glasses near their measured densities. So fast a quench leaves more disorder than a real glass has, and the composition may really crystallise or unmix.", "cell": "Number 2 of 6. One cell's values scatter about the glass's.", "atoms_in_the_cell": {"Ge": 22, "Te": 78}, "structure": {"method": "A learned potential's quench, last relaxed in r²SCAN+rVV10 by our DFT code.", "cubic_cell_side_angstrom": 15.155, "positions_angstrom": {"Ge": [[5.09, 7.1, 11.56], [7.36, 10.88, 6.13], [4.41, 11.05, 0.59], [0.18, 10.83, 5.99], [11.03, 0.98, 9.29], [14.7, 8.96, 14.04], [13.8, 5.02, 9.55], [10.78, 14.06, 1.59], [0.15, 14.25, 5.77], [0.36, 8.7, 2.92], [8.83, 9.81, 10.11], [7.1, 11.77, 10.1], [14.16, 4.2, 0.97], [11.79, 8.22, 10.02], [0.16, 0.64, 0.16], [11.68, 5.66, 3.04], [8.23, 11.57, 2.6], [10.43, 12.6, 5.37], [13.24, 2.35, 3.98], [12.33, 0.51, 13.16], [2.76, 5.34, 8.96], [7.4, 5.03, 2.13]], "Te": [[6.05, 9.42, 12.18], [1.27, 12.63, 13.22], [4.32, 6.86, 3.09], [0.8, 6.17, 1.91], [12.72, 7.11, 14.49], [1.65, 7.34, 14.74], [14.68, 10.4, 1.12], [11.6, 13.94, 10.92], [3.56, 10.48, 13.12], [5.81, 3.52, 12.41], [10.88, 11.4, 1.19], [4.84, 1.79, 8.85], [1.4, 12.12, 4.03], [0.45, 5.43, 7.68], [11.15, 0.28, 6.82], [6.77, 5.64, 10.15], [5.19, 2.09, 4.88], [4.67, 5.64, 13.69], [13.74, 12.53, 7.14], [11.19, 2.97, 12.16], [11.94, 7.96, 1.88], [8.24, 8.97, 1.07], [2.92, 7.6, 10.25], [10.98, 10.29, 8.67], [14.6, 6.09, 11.82], [2.75, 5.44, 5.05], [14.16, 8.64, 5.18], [12.55, 11.39, 12.4], [6.36, 0.4, 10.78], [8.0, 2.92, 7.14], [2.74, 9.64, 3.57], [6.35, 0.02, 6.47], [1.97, 2.07, 13.97], [14.61, 3.4, 13.68], [8.99, 14.2, 3.53], [2.19, 14.86, 7.49], [11.58, 3.65, 1.36], [8.51, 2.73, 2.77], [11.54, 5.97, 8.71], [4.21, 13.4, 5.91], [13.17, 14.34, 2.75], [14.54, 14.67, 10.45], [13.18, 2.47, 10.12], [2.53, 11.95, 9.15], [7.3, 6.64, 4.18], [6.61, 1.73, 1.01], [9.11, 2.69, 9.77], [5.55, 8.58, 0.65], [6.71, 12.55, 0.18], [13.68, 4.99, 4.58], [4.91, 0.31, 2.78], [9.48, 10.06, 4.81], [3.0, 3.23, 10.49], [2.12, 13.77, 0.77], [10.04, 8.38, 12.0], [4.91, 4.33, 1.79], [5.79, 9.13, 7.29], [14.32, 8.49, 10.42], [13.78, 12.94, 14.29], [9.94, 5.91, 4.96], [2.1, 1.99, 5.82], [8.27, 12.74, 7.79], [10.11, 0.37, 14.75], [8.72, 13.23, 11.78], [4.61, 5.29, 7.09], [8.48, 6.02, 15.03], [1.91, 9.78, 7.61], [12.47, 11.81, 3.63], [10.49, 2.91, 5.93], [8.38, 3.45, 13.85], [14.46, 1.6, 6.4], [0.39, 2.36, 2.39], [8.71, 11.06, 14.01], [0.01, 11.94, 10.62], [4.63, 13.67, 11.88], [5.86, 11.57, 4.13], [7.89, 7.75, 8.5], [4.15, 15.01, 14.45]]}}, "density": {"method": "The volume that VASP's r²SCAN+rVV10 gave after the learned potential's quench.", "known_error": "It was about 4% under the measured density in 32 chalcogenide glasses and films.", "g_per_cm3": 5.51}, "thermal_conductivity": {"method": "Calculated by the harmonic theory of Allen and Feldman, in r²SCAN+rVV10 without spin, by our plane-wave PAW DFT code. That relaxed the cell's atoms again at its volume, to 0.003 eV/Å, and found its force constants by perturbation theory, at 300 eV and Γ. They were interpolated to 4×4×4 wavevectors. The long-ranged forces of the Born charges are left out in this cell, where the filled and empty levels at that k-point, which may be a defect's, lie within 0.5 eV, and the levels there are smeared by 0.05 eV. A mode's diffusivity sums its couplings to the others by the heat flux, and we gave that sum's delta function a Gaussian's standard deviation of 0.27 meV, which is four spacings of the lower half of the modes. The modes have Bose–Einstein statistics, and the structure is frozen at every temperature. Anharmonicity, the long free paths of sound waves, any electrons' heat and a film's interfaces are left out.", "known_error": "It usually reads low, and it failed its check on changes. For about 35 chalcogenide glasses and films at room temperature, it gave a median of about 0.75 of the measured value, and 0.6 to 1.15 for eight in ten. Most bulk selenides read about 0.7, as did Ge₂Sb₂Te₅, the best-measured film, while one laboratory's films and two Te-rich glasses mostly read high. It followed the changes among bulk Ge–Ga–Se glasses, but among like tellurides it did worse than assuming none. Other temperatures are unchecked, and many such glasses soften or crystallise below 600 K.", "cautions": ["Some of these results are doubtful; see the notes after them."], "at_300_k_w_per_m_k": 0.138, "along_x_y_and_z_at_300_k_w_per_m_k": [0.132, 0.147, 0.134], "by_temperature_w_per_m_k": {"100 K": 0.13, "150 K": 0.135, "200 K": 0.137, "250 K": 0.137, "300 K": 0.138, "400 K": 0.138, "500 K": 0.138, "600 K": 0.139}, "notes_on_the_results": {"cautions": ["In this cell, some interpolated modes away from Γ are imaginary, and are left out."]}}, "run_times": ["r²SCAN+rVV10 relaxation, perturbation theory and Allen–Feldman sums in our DFT code (100 atoms): 2,887 s on 16 vCPUs (AMD EPYC)."]}